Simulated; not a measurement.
{"formula": "Zr6TaRh5", "space_group": "Immm", "property": "optical response and colour of a metal", "method": {"name": "r²SCAN", "program": "dft", "known_error": "In our tests on 21 metals, its reflectance near 633 nm missed the measured one by 4 percentage points in the median, but by 19 to 28 in copper, TiN and AuAl₂, and in an earlier test by 38 in VN."}, "notes": ["The spectrum is that of independent particles, without local fields or spin–orbit coupling. The free electrons' damping isn't calculated, but taken as 0.1 eV. The transitions between bands are smeared by 0.1 eV, and their lifetimes, which would smooth peaks and dips, are left out.", "A reflectance is a flat surface's at normal incidence, and the colour is that of its mirror reflection in daylight. They and ε are means over polarisations. The film is free-standing and has that mean ε, and the sunlight is AM1.5G. The sphere is far smaller than the wavelength, and a value for a range is a mean over photon energy.", "The lowest plasmon is taken as the first energy at which ε₁ rises through zero with an ε₂ under 2, or under 5 if that zero is sharp. The strongest peak of energy loss can lie far higher. Over 8 eV ε₁ often grazes zero, so the plasmon can be many eV wide, and another zero could have counted. Its energy hasn't been tested against measurement."], "values": {"unscreened_plasma_energy_of_free_electrons_eV": 3.66, "least_unscreened_plasma_energy_over_polarisations_eV": 3.21, "polarisation_of_plasmon_and_onset": "along b", "lowest_plasmon_eV": 11.9, "interband_onset_eV": null, "reflectance_percent": {"450 nm": 53, "550 nm": 58, "633 nm": 62, "650 nm": 63}, "permittivity_at_633_nm": {"ε1": -6.9, "ε2": 23}, "interband_ε2": {"0.5 eV": 99, "0.75 eV": 65, "1 eV": 50, "1.25 eV": 43, "1.5 eV": 33, "2 eV": 22, "3 eV": 13, "5 eV": 12}, "plasmonic_quality_−ε1/ε2_at_633_nm": 0.3, "colour_CIELAB": {"L*": 81, "a*": 1, "b*": 5, "C*": 5}, "sunlight_absorbed_by_an_opaque_piece_percent": 36, "daylight_through_a_10_nm_film_percent": 22, "width_of_hyperbolic_range_eV": 0.0, "absorption_of_a_small_sphere_in_water_um2_per_um3": {"400 to 700 nm": 15, "700 to 1350 nm": 3.8}, "mean_interband_ε2_from_800_to_2500_nm": 54}, "structure": {"cell": {"a": 4.64, "b": 6.691, "c": 13.869}, "sites": [["Zr", "4g", 0, 0.2522, 0], ["Zr", "8l", 0, 0.2492, 0.3325], ["Ta", "2b", 0, 0.5, 0.5], ["Rh", "2c", 0.5, 0.5, 0], ["Rh", "4i", 0, 0, 0.1677], ["Rh", "4j", 0.5, 0, 0.3309]], "relaxed_in": "r²SCAN", "starting_structure": "a guess, made by putting other elements into a known structure and scaling its cell"}, "ground_state": {"method": "r²SCAN", "program": "dft", "energy_above_hull_meV_per_atom": 75, "magnetic_order": "none"}, "notes_on_the_results": {"notes": ["The free electrons' plasma energy is 3.66 eV (3.5 along a, 4.2 along b and 3.2 along c). The plasmon is given for light polarised along b, where the crystal conducts best. That polarisation's ε₁ first rises through zero at 3.13 eV, but with an ε₂ of 13 that is too damped to count as a plasmon. The lowest zero that is sharp, or has little loss, is the plasmon at 11.90 eV.", "Up to 8 eV, the mean ε₂ of the transitions between bands has a local peak of 16 at 4.1 eV. For light polarised along b, the ε₂ of the transitions between bands is already over 1 at 0.3 eV, the lowest energy that is looked at, so no onset is given. A clear window, in which it stays under 1 just above the plasmon, is looked for only where the plasmon lies under 5 eV.", "At 633 nm, depending on the polarisation, it reflects 63% along a, 58% along b and 64% along c, a contrast of 6 points.", "The absorption of a small sphere of it in water has no strong, clear peak between 0.5 and 5 eV, but rises to 46 μm² per μm³ by 5 eV. The sphere's plasmon needs ε₁ near −3.5 and a small ε₂.", "From 4.05 eV to 4.14 eV, ε₁ is negative for one polarisation and positive for another. But to count as hyperbolic it has to be larger in size than ε₂ in both, and no such range is 0.05 eV wide. Within that stretch it comes nearest at 4.09 eV, where ε is −0.52 + 17i along a, 0.61 + 15i along b and −0.54 + 16i along c."]}, "run_times": {"this_property": ["r²SCAN single point with independent-particle optics (12 atoms, 320 k-points, 160-point k-mesh for the optics, 211 bands, k·p interpolation between the k-points): 2.5 min on 4 vCPUs (AMD EPYC)."]}}